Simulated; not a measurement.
{"pair": "Co–Au", "atomic_numbers": [27, 79], "series": ["Short-range repulsion between Co and another atom", "Short-range repulsion between Au and another atom"], "about": "The energy of two neutral atoms as they're pushed together, over that of the separate atoms in the same method. It sets how an ion scatters and slows in plasma etching, sputtering and implantation. Each value is that of the lowest electronic state found with the nuclei at rest. A real collision can be too fast to stay in that state, and can eject electrons, and in a solid the neighbours change the last few eV.", "method": "All-electron calculations in PySCF, spin-unrestricted, with scalar relativity (spin-free X2C), Gaussian nuclei, density fitting and no spin–orbit coupling. The basis is Dyall's uncontracted all-electron triple-zeta one, to which we added even-tempered diffuse functions, and d and f functions in its gaps. It has no counterpoise correction. Of the functionals, r²SCAN is the main one, and only ωB97M-V has a term for dispersion.", "search": "At each distance r²SCAN searched the spins and the numbers of filled σ, π, δ and φ orbitals, in the like double-zeta basis, with real orbitals and the symmetry C2v. It moved one electron at a time, tried the neighbouring distances' configurations and orbitals, and tried opposite spins on the two atoms. The other methods ranked up to twelve of its configurations within 2 eV of its lowest, in that basis. Its own lowest few and each of theirs were then run in the triple-zeta basis, where each method gives its lowest. They all start from r²SCAN's orbitals, so they can miss a state that it puts higher or lacks, as where Hartree–Fock would part the two spins further, or slide into another of the same symmetry. No solution's stability was tested, so one may be a saddle point, and too high. For each free atom, up to eight within 2 eV were run in every method. A d-block atom was also run from every high-spin filling of its s and d orbitals, and of their hybrids. Under about 100 eV, Hartree–Fock then made a like search of its own for the pair, and gives the lower of its two results. MP2 and CCSD(T) weren't run on that search's states.", "correlated_methods": "CCSD(T) is unrestricted MP2 in the triple-zeta basis, plus the difference between CCSD(T) and MP2 in the double-zeta one, without its highest empty orbitals. For the pair it's the lowest over the configurations that are lowest in r²SCAN, ωB97M-V or MP2. A run with an amplitude over 0.6 has broken down, and isn't counted, for the pair or for an atom. CCSD(T) also needs the same Hartree–Fock determinant in both bases. So under 100 eV it isn't given where a jump in the difference between their MP2 correlation energies suggests otherwise, as at about 0.2% of points. MP2 and CCSD(T) correlate the outer 20 of the 106 electrons, and are given only at distances where a gap still lies between those and the rest. In MP2 tests of four heavy pairs that freeze shallow shells, that raised the repulsion by up to 4% at 20 to 110 eV, and by up to 16% at a few eV.", "formulas": "ZBL, Kr–C and Molière aren't calculations of this pair. They're the general screened Coulomb formulas that simulators of sputtering and implantation use, with the last two on Firsov's screening length, as in SDTrimSP's manual (Mutzke et al., report IPP 2019-02).", "numerical_checks": "A sample of 89 pairs was searched again, about twice as widely. Atoms with open d shells are the hardest to search, and there is one such atom in 39 of those pairs, and two in 14. Of the sample's 1845 distances, the second search was over 0.05 eV lower at 5 (at worst by 0.08 eV, for Mg–La at 2.2 Å, or 4% of its energy of 2.11 eV), and the first at 4 (at worst by 0.12 eV, for Br–Zr at 2 Å, or 7.1% of its energy of -1.67 eV). At 24 test geometries of 12 pairs, a much finer grid, exact integrals on the same density, and dropping fewer nearly dependent functions each moved r²SCAN's repulsion by at most 0.004 eV, and at most 0.7%.", "lab_check": "This sort of pair hasn't been checked against measurements, which we have only for pairs of noble gases. Pairs of noble gases missed our check against 26 curves of 14 pairs, which were fitted to the scattering of fast beams between 1954 and 1974, and mostly come from one review (Leonas, Sov. Phys. Usp. 15, 266 (1973)). At the middles of those curves, from 0.4 to 78 eV, r²SCAN's closest approach is off by a mean 5.4% (the mark was 5%, the signed mean is +3.7% and the worst 13%), CCSD(T)'s by 5.4% and the ZBL formula's by 9.7%. In its changes between pairs, of a mean 0.61 Å, r²SCAN is off by 21% (the mark was a third), with the right sign in 219 of the 222 over 0.1 Å.", "doubts": ["CCSD(T) puts the free Co atom's configuration that is lowest in r²SCAN 0.7 eV over another. So the two methods' curves end in unlike atoms, and r²SCAN's last few eV are less sure, as are the formulas' errors against them.", "Some of these results are doubtful; see the notes after them."], "free_atoms_in_r²SCAN": {"Co": {"spin": 3, "highest_filled_level_eV": -4.22}, "Au": {"spin": 1, "highest_filled_level_eV": -6.33}}, "energies_eV": [{"distance_Å": 0.35, "r²SCAN": 7590.2, "LDA": 7572.0, "PBE0": 7585.6, "ωB97M-V": 7589.7, "Hartree–Fock": 7594.9, "MP2": 7591.5, "CCSD(T)": 7592.4, "ZBL": 8328.5, "Kr–C": 7591.5, "Molière": 8570.4}, {"distance_Å": 0.4, "r²SCAN": 5146.5, "LDA": 5132.3, "PBE0": 5143.2, "ωB97M-V": 5146.5, "Hartree–Fock": 5149.6, "ZBL": 5752.0, "Kr–C": 5201.8, "Molière": 6141.2}, {"distance_Å": 0.45, "r²SCAN": 3616.2, "LDA": 3604.4, "PBE0": 3613.9, "ωB97M-V": 3616.7, "Hartree–Fock": 3619.5, "ZBL": 4084.4, "Kr–C": 3659.8, "Molière": 4495.1}, {"distance_Å": 0.5, "r²SCAN": 2607.5, "LDA": 2597.4, "PBE0": 2605.8, "ωB97M-V": 2608.5, "Hartree–Fock": 2611.7, "ZBL": 2966.4, "Kr–C": 2631.9, "Molière": 3342.1}, {"distance_Å": 0.6, "r²SCAN": 1392.9, "LDA": 1385.3, "PBE0": 1392.0, "ωB97M-V": 1394.2, "Hartree–Fock": 1397.3, "ZBL": 1648.9, "Kr–C": 1434.2, "Molière": 1909.6}, {"distance_Å": 0.7, "r²SCAN": 760.8, "LDA": 755.4, "PBE0": 760.5, "ωB97M-V": 762.1, "Hartree–Fock": 764.2, "ZBL": 966.1, "Kr–C": 824.2, "Molière": 1125.3}, {"distance_Å": 0.8, "r²SCAN": 435.4, "LDA": 431.1, "PBE0": 435.5, "ωB97M-V": 436.8, "Hartree–Fock": 439.3, "ZBL": 588.7, "Kr–C": 492.2, "Molière": 677.5}, {"distance_Å": 0.9, "r²SCAN": 260.3, "LDA": 256.3, "PBE0": 260.6, "ωB97M-V": 261.6, "Hartree–Fock": 265.2, "MP2": 260.9, "CCSD(T)": 262.0, "ZBL": 369.9, "Kr–C": 302.3, "Molière": 414.5}, {"distance_Å": 1.0, "r²SCAN": 160.5, "LDA": 156.8, "PBE0": 161.0, "ωB97M-V": 161.9, "Hartree–Fock": 166.4, "MP2": 160.4, "CCSD(T)": 162.3, "ZBL": 238.5, "Kr–C": 189.5, "Molière": 256.8}, {"distance_Å": 1.1, "r²SCAN": 100.7, "LDA": 97.52, "PBE0": 101.6, "ωB97M-V": 102.3, "Hartree–Fock": 107.1, "MP2": 100.9, "CCSD(T)": 102.8, "ZBL": 157.3, "Kr–C": 120.7, "Molière": 160.7}, {"distance_Å": 1.2, "r²SCAN": 63.67, "LDA": 60.9, "PBE0": 64.66, "ωB97M-V": 65.45, "Hartree–Fock": 70.43, "MP2": 63.1, "CCSD(T)": 65.69, "ZBL": 105.8, "Kr–C": 77.75, "Molière": 101.4}, {"distance_Å": 1.3, "r²SCAN": 40.16, "LDA": 37.54, "PBE0": 41.31, "ωB97M-V": 42.02, "Hartree–Fock": 47.49, "MP2": 40.3, "CCSD(T)": 41.99, "ZBL": 72.51, "Kr–C": 50.56, "Molière": 64.42}, {"distance_Å": 1.4, "r²SCAN": 24.86, "LDA": 22.49, "PBE0": 26.09, "ωB97M-V": 26.76, "Hartree–Fock": 31.3, "MP2": 25.74, "CCSD(T)": 26.74, "ZBL": 50.51, "Kr–C": 33.13, "Molière": 41.18}, {"distance_Å": 1.5, "r²SCAN": 15.02, "LDA": 12.88, "PBE0": 16.11, "ωB97M-V": 16.78, "Hartree–Fock": 20.72, "MP2": 15.88, "CCSD(T)": 16.76, "ZBL": 35.73, "Kr–C": 21.84, "Molière": 26.45}, {"distance_Å": 1.6, "r²SCAN": 8.677, "LDA": 6.721, "PBE0": 9.648, "ωB97M-V": 10.23, "Hartree–Fock": 13.45, "MP2": 9.103, "CCSD(T)": 10.01, "ZBL": 25.62, "Kr–C": 14.47, "Molière": 17.07}, {"distance_Å": 1.8, "r²SCAN": 1.549, "LDA": 0.29, "PBE0": 2.458, "ωB97M-V": 2.847, "Hartree–Fock": 5.082, "MP2": 1.906, "CCSD(T)": 2.745, "ZBL": 13.65, "Kr–C": 6.429, "Molière": 7.19}, {"distance_Å": 2.0, "r²SCAN": -1.356, "LDA": -2.293, "PBE0": -0.613, "ωB97M-V": -0.321, "Hartree–Fock": 1.447, "MP2": -1.157, "CCSD(T)": -0.354, "ZBL": 7.563, "Kr–C": 2.895, "Molière": 3.066}, {"distance_Å": 2.2, "r²SCAN": -2.329, "LDA": -3.058, "PBE0": -1.716, "ωB97M-V": -1.482, "Hartree–Fock": -0.067, "MP2": -2.205, "CCSD(T)": -1.454, "ZBL": 4.319, "Kr–C": 1.317, "Molière": 1.321}], "closest_approach": {"about": "The turning point of a head-on collision with that energy in the centre-of-mass frame, by interpolating each method's energies.", "values": [{"energy_eV": 1, "distance_Å": {"r²SCAN": 1.827, "LDA": 1.766, "PBE0": 1.873, "ωB97M-V": 1.893, "Hartree–Fock": 2.035, "MP2": 1.843, "CCSD(T)": 1.888, "ZBL": 2.76, "Kr–C": 2.27, "Molière": 2.267}, "formulas'_errors_in_%_of_r²SCAN's_distance": {"ZBL": 51.1, "Kr–C": 24.3, "Molière": 24.1}, "of_the_methods_but_Hartree–Fock": {"spread_in_%_of_r²SCAN's_distance": 7.0, "against_ZBL": "all stop the atoms closer together"}}, {"energy_eV": 3, "distance_Å": {"r²SCAN": 1.742, "LDA": 1.693, "PBE0": 1.777, "ωB97M-V": 1.794, "Hartree–Fock": 1.898, "MP2": 1.756, "CCSD(T)": 1.789, "ZBL": 2.335, "Kr–C": 1.991, "Molière": 2.005}, "formulas'_errors_in_%_of_r²SCAN's_distance": {"ZBL": 34.0, "Kr–C": 14.3, "Molière": 15.1}, "of_the_methods_but_Hartree–Fock": {"spread_in_%_of_r²SCAN's_distance": 5.8, "against_ZBL": "all stop the atoms closer together"}}, {"energy_eV": 10, "distance_Å": {"r²SCAN": 1.576, "LDA": 1.541, "PBE0": 1.593, "ωB97M-V": 1.604, "Hartree–Fock": 1.664, "MP2": 1.584, "CCSD(T)": 1.6, "ZBL": 1.904, "Kr–C": 1.691, "Molière": 1.723}, "formulas'_errors_in_%_of_r²SCAN's_distance": {"ZBL": 20.8, "Kr–C": 7.3, "Molière": 9.4}, "of_the_methods_but_Hartree–Fock": {"spread_in_%_of_r²SCAN's_distance": 4.0, "against_ZBL": "all stop the atoms closer together"}}, {"energy_eV": 30, "distance_Å": {"r²SCAN": 1.361, "LDA": 1.345, "PBE0": 1.37, "ωB97M-V": 1.375, "Hartree–Fock": 1.41, "MP2": 1.366, "CCSD(T)": 1.375, "ZBL": 1.552, "Kr–C": 1.424, "Molière": 1.471}, "formulas'_errors_in_%_of_r²SCAN's_distance": {"ZBL": 14.0, "Kr–C": 4.6, "Molière": 8.1}, "of_the_methods_but_Hartree–Fock": {"spread_in_%_of_r²SCAN's_distance": 2.2, "against_ZBL": "all stop the atoms closer together"}}, {"energy_eV": 100, "distance_Å": {"r²SCAN": 1.102, "LDA": 1.095, "PBE0": 1.103, "ωB97M-V": 1.105, "Hartree–Fock": 1.116, "MP2": 1.102, "CCSD(T)": 1.106, "ZBL": 1.215, "Kr–C": 1.142, "Molière": 1.203}, "formulas'_errors_in_%_of_r²SCAN's_distance": {"ZBL": 10.3, "Kr–C": 3.7, "Molière": 9.2}, "of_the_methods_but_Hartree–Fock": {"spread_in_%_of_r²SCAN's_distance": 1.0, "against_ZBL": "all stop the atoms closer together"}}, {"energy_eV": 300, "distance_Å": {"r²SCAN": 0.872, "LDA": 0.869, "PBE0": 0.872, "ωB97M-V": 0.873, "Hartree–Fock": 0.875, "ZBL": 0.947, "Kr–C": 0.902, "Molière": 0.967}, "formulas'_errors_in_%_of_r²SCAN's_distance": {"ZBL": 8.6, "Kr–C": 3.4, "Molière": 11.0}, "of_the_methods_but_Hartree–Fock": {"spread_in_%_of_r²SCAN's_distance": 0.4, "against_ZBL": "all stop the atoms closer together"}}, {"energy_eV": 1000, "distance_Å": {"r²SCAN": 0.654, "LDA": 0.653, "PBE0": 0.654, "ωB97M-V": 0.654, "Hartree–Fock": 0.655, "ZBL": 0.693, "Kr–C": 0.664, "Molière": 0.723}, "formulas'_errors_in_%_of_r²SCAN's_distance": {"ZBL": 6.0, "Kr–C": 1.6, "Molière": 10.5}, "of_the_methods_but_Hartree–Fock": {"spread_in_%_of_r²SCAN's_distance": 0.2, "against_ZBL": "all stop the atoms closer together"}}, {"energy_eV": 3000, "distance_Å": {"r²SCAN": 0.4783, "LDA": 0.4778, "PBE0": 0.4782, "ωB97M-V": 0.4784, "Hartree–Fock": 0.4785, "ZBL": 0.4982, "Kr–C": 0.4798, "Molière": 0.519}, "formulas'_errors_in_%_of_r²SCAN's_distance": {"ZBL": 4.1, "Kr–C": 0.3, "Molière": 8.5}, "of_the_methods_but_Hartree–Fock": {"spread_in_%_of_r²SCAN's_distance": 0.1, "against_ZBL": "all stop the atoms closer together"}}]}, "momentum_transfer_cross_section": {"about": "The classical scattering integral of 1 − cos θ over the impact area, at that energy in the centre-of-mass frame, by our own quadrature. A calculated curve counts only where it's positive, so the pair's attraction is left out. The nuclear stopping is the energy that the moving atom loses to one at rest, integrated over the impact area, and so is that area times half its loss in a head-on collision. It's for the elements' mean masses, and leaves out electronic stopping.", "values": [{"energy_eV": 100, "area_Å²": {"r²SCAN": 4.39, "LDA": 4.33, "PBE0": 4.41, "ωB97M-V": 4.43, "Hartree–Fock": 4.56, "MP2": 4.39, "CCSD(T)": 4.44, "ZBL": 5.36, "Kr–C": 4.69, "Molière": 5.13}, "formulas'_errors_in_%_of_r²SCAN's_area": {"ZBL": 22.1, "Kr–C": 6.7, "Molière": 16.7}, "nuclear_stopping": {"Co on Au": {"energy_in_the_laboratory_eV": 130, "eV_Å²": {"r²SCAN": 202.0, "ZBL": 247.0}}, "Au on Co": {"energy_in_the_laboratory_eV": 434, "eV_Å²": {"r²SCAN": 676.0, "ZBL": 825.0}}}}, {"energy_eV": 300, "area_Å²": {"r²SCAN": 2.81, "LDA": 2.79, "PBE0": 2.81, "ωB97M-V": 2.82, "Hartree–Fock": 2.84, "ZBL": 3.33, "Kr–C": 3.0, "Molière": 3.41}, "formulas'_errors_in_%_of_r²SCAN's_area": {"ZBL": 18.4, "Kr–C": 6.8, "Molière": 21.1}, "nuclear_stopping": {"Co on Au": {"energy_in_the_laboratory_eV": 390, "eV_Å²": {"r²SCAN": 389.0, "ZBL": 460.0}}, "Au on Co": {"energy_in_the_laboratory_eV": 1303, "eV_Å²": {"r²SCAN": 1300.0, "ZBL": 1540.0}}}}, {"energy_eV": 1000, "area_Å²": {"r²SCAN": 1.61, "LDA": 1.61, "PBE0": 1.61, "ωB97M-V": 1.61, "Hartree–Fock": 1.61, "ZBL": 1.84, "Kr–C": 1.69, "Molière": 1.99}, "formulas'_errors_in_%_of_r²SCAN's_area": {"ZBL": 14.5, "Kr–C": 4.9, "Molière": 23.4}, "nuclear_stopping": {"Co on Au": {"energy_in_the_laboratory_eV": 1299, "eV_Å²": {"r²SCAN": 742.0, "ZBL": 849.0}}, "Au on Co": {"energy_in_the_laboratory_eV": 4342, "eV_Å²": {"r²SCAN": 2480.0, "ZBL": 2840.0}}}}, {"energy_eV": 3000, "area_Å²": {"r²SCAN": 0.905, "LDA": 0.903, "PBE0": 0.904, "ωB97M-V": 0.905, "Hartree–Fock": 0.905, "ZBL": 0.991, "Kr–C": 0.916, "Molière": 1.08}, "formulas'_errors_in_%_of_r²SCAN's_area": {"ZBL": 9.5, "Kr–C": 1.2, "Molière": 19.9}, "nuclear_stopping": {"Co on Au": {"energy_in_the_laboratory_eV": 3898, "eV_Å²": {"r²SCAN": 1250.0, "ZBL": 1370.0}}, "Au on Co": {"energy_in_the_laboratory_eV": 13027, "eV_Å²": {"r²SCAN": 4180.0, "ZBL": 4580.0}}}}]}, "electronic_states": {"about": "In r²SCAN. The screening is the energy as a share of the bare nuclei's repulsion. The spin is the excess of electrons with one spin over those with the other, or 2S. Where S² is well over S(S + 1), the determinant mixes several spin states, and its spin needn't be the true ground state's. Other methods' spins are given where their lowest configuration's differs. A dipole is positive if the second atom's end is. The next configuration's energy is over the lowest's, and is given only where one that was run lies within 1 eV. It has to differ in its numbers of σ, π, δ or φ electrons, or of doubly filled orbitals.", "values": [{"distance_Å": 0.35, "screening": 0.0865, "electrons": "38 σ, 44 π, 20 δ, 4 φ", "spin": 0, "S²": 0.0, "highest_filled_level_eV": -4.87, "dipole_D": 1.57, "starts_tried": 4}, {"distance_Å": 0.4, "screening": 0.067, "electrons": "38 σ, 44 π, 20 δ, 4 φ", "spin": 0, "S²": 0.0, "highest_filled_level_eV": -5.09, "dipole_D": 2.7, "starts_tried": 5}, {"distance_Å": 0.45, "screening": 0.053, "electrons": "38 σ, 44 π, 20 δ, 4 φ", "spin": 0, "S²": 0.0, "highest_filled_level_eV": -5.16, "dipole_D": 3.07, "starts_tried": 7}, {"distance_Å": 0.5, "screening": 0.0424, "electrons": "38 σ, 44 π, 20 δ, 4 φ", "spin": 0, "S²": 0.07, "highest_filled_level_eV": -5.18, "dipole_D": 2.5, "starts_tried": 7}, {"distance_Å": 0.6, "screening": 0.0272, "electrons": "38 σ, 44 π, 20 δ, 4 φ", "spin": 0, "S²": 0.0, "highest_filled_level_eV": -5.62, "dipole_D": 0.15, "spin_in_other_methods": {"Hartree–Fock": 2}, "next_configuration_eV": 0.43, "starts_tried": 8}, {"distance_Å": 0.7, "screening": 0.0173, "electrons": "38 σ, 44 π, 20 δ, 4 φ", "spin": 0, "S²": 0.0, "highest_filled_level_eV": -5.02, "dipole_D": 0.61, "spin_in_other_methods": {"Hartree–Fock": 2}, "next_configuration_eV": 0.22, "starts_tried": 12}, {"distance_Å": 0.8, "screening": 0.0113, "electrons": "38 σ, 44 π, 20 δ, 4 φ", "spin": 0, "S²": 0.0, "highest_filled_level_eV": -4.86, "dipole_D": 0.87, "spin_in_other_methods": {"Hartree–Fock": 2}, "next_configuration_eV": 0.16, "starts_tried": 14}, {"distance_Å": 0.9, "screening": 0.00763, "electrons": "38 σ, 44 π, 20 δ, 4 φ", "spin": 0, "S²": 0.0, "highest_filled_level_eV": -4.7, "dipole_D": 1.17, "spin_in_other_methods": {"Hartree–Fock": 2}, "next_configuration_eV": 0.06, "starts_tried": 14}, {"distance_Å": 1.0, "screening": 0.00522, "electrons": "39 σ, 43 π, 20 δ, 4 φ", "spin": 2, "S²": 2.07, "highest_filled_level_eV": -4.63, "dipole_D": 2.74, "spin_in_other_methods": {"LDA": 0, "PBE0": 0, "Hartree–Fock": 4, "MP2": 0, "CCSD(T)": 0}, "next_configuration_eV": 0.07, "starts_tried": 16}, {"distance_Å": 1.1, "screening": 0.00361, "electrons": "39 σ, 43 π, 20 δ, 4 φ", "spin": 2, "S²": 2.46, "highest_filled_level_eV": -4.37, "dipole_D": 2.15, "spin_in_other_methods": {"LDA": 0, "Hartree–Fock": 4, "MP2": 4}, "next_configuration_eV": 0.02, "starts_tried": 21}, {"distance_Å": 1.2, "screening": 0.00249, "electrons": "39 σ, 43 π, 20 δ, 4 φ", "spin": 4, "S²": 6.01, "highest_filled_level_eV": -4.11, "dipole_D": 0.02, "spin_in_other_methods": {"LDA": 2, "ωB97M-V": 2, "MP2": 0}, "next_configuration_eV": 0.03, "starts_tried": 21}, {"distance_Å": 1.3, "screening": 0.0017, "electrons": "40 σ, 42 π, 20 δ, 4 φ", "spin": 2, "S²": 2.05, "highest_filled_level_eV": -3.76, "dipole_D": 1.44, "spin_in_other_methods": {"Hartree–Fock": 4}, "next_configuration_eV": 0.02, "starts_tried": 21}, {"distance_Å": 1.4, "screening": 0.00113, "electrons": "40 σ, 42 π, 20 δ, 4 φ", "spin": 2, "S²": 2.22, "highest_filled_level_eV": -3.9, "dipole_D": 0.6, "spin_in_other_methods": {"Hartree–Fock": 4, "MP2": 4}, "next_configuration_eV": 0.2, "starts_tried": 19}, {"distance_Å": 1.5, "screening": 0.000734, "electrons": "40 σ, 42 π, 20 δ, 4 φ", "spin": 2, "S²": 2.25, "highest_filled_level_eV": -4.06, "dipole_D": 0.08, "spin_in_other_methods": {"PBE0": 4, "Hartree–Fock": 4}, "next_configuration_eV": 0.2, "starts_tried": 21}, {"distance_Å": 1.6, "screening": 0.000452, "electrons": "40 σ, 42 π, 20 δ, 4 φ", "spin": 2, "S²": 2.16, "highest_filled_level_eV": -3.88, "dipole_D": -0.38, "spin_in_other_methods": {"Hartree–Fock": 4}, "next_configuration_eV": 0.03, "starts_tried": 22}, {"distance_Å": 1.8, "screening": 9.08e-05, "electrons": "40 σ, 43 π, 19 δ, 4 φ", "spin": 2, "S²": 2.04, "highest_filled_level_eV": -3.84, "dipole_D": -1.29, "spin_in_other_methods": {"Hartree–Fock": 4}, "next_configuration_eV": 0.15, "starts_tried": 25}, {"distance_Å": 2.0, "screening": -8.83e-05, "electrons": "40 σ, 43 π, 19 δ, 4 φ", "spin": 2, "S²": 2.06, "highest_filled_level_eV": -3.99, "dipole_D": -1.69, "spin_in_other_methods": {"Hartree–Fock": 4}, "next_configuration_eV": 0.11, "starts_tried": 25}, {"distance_Å": 2.2, "screening": -0.000167, "electrons": "40 σ, 43 π, 19 δ, 4 φ", "spin": 2, "S²": 2.07, "highest_filled_level_eV": -4.14, "dipole_D": -2.06, "spin_in_other_methods": {"Hartree–Fock": 4}, "next_configuration_eV": 0.09, "starts_tried": 37}]}, "convergence_with_the_basis": [{"distance_Å": 0.5, "r²SCAN_eV": {"double_zeta": 2652.8, "triple_zeta": 2607.5, "quadruple_zeta": 2603.8}, "triple_over_quadruple_in_%": 0.1}, {"distance_Å": 0.9, "r²SCAN_eV": {"double_zeta": 265.8, "triple_zeta": 260.3, "quadruple_zeta": 259.3}, "triple_over_quadruple_in_%": 0.4}, {"distance_Å": 1.4, "r²SCAN_eV": {"double_zeta": 25.55, "triple_zeta": 24.86, "quadruple_zeta": 24.78}, "triple_over_quadruple_in_%": 0.3}, {"distance_Å": 1.8, "r²SCAN_eV": {"double_zeta": 1.686, "triple_zeta": 1.549, "quadruple_zeta": 1.552}, "triple_over_quadruple_in_%": -0.2}], "against_VASP": {"about": "How close VASP's PAW files can come. These are other runs than those above: r²SCAN without spin and with Fermi smearing of 0.3 eV, for the pair and its atoms, so that both codes treat spin and occupations alike. The values are free energies. VASP had its PBE-made files, a cubic box of 11 Å and the stated cutoff. Its error is against PySCF with all electrons, and includes those of its frozen cores, its overlapping spheres, its cutoff and its box, and that of PySCF's basis. The box's reached 3.5% in tests with Cs, at 3 eV. VASP's error is given as a percentage only where the all-electron repulsion is over 3 eV. A null is a run that didn't converge or finish, as VASP's may not where its spheres overlap far.", "values": [{"distance_Å": 1.0, "all_electrons_eV": 158.7, "VASP_eV": {"Co and Au at 400 eV": 54.36, "Co_pv and Au at 400 eV": 87.94, "Co_sv_GW and Au_sv_GW at 900 eV": 186.6}, "error_in_%": {"Co and Au at 400 eV": -65.7, "Co_pv and Au at 400 eV": -44.6, "Co_sv_GW and Au_sv_GW at 900 eV": 17.6}}, {"distance_Å": 1.1, "all_electrons_eV": 99.04, "VASP_eV": {"Co and Au at 400 eV": 35.54, "Co_pv and Au at 400 eV": 52.36, "Co_sv_GW and Au_sv_GW at 900 eV": 113.6}, "error_in_%": {"Co and Au at 400 eV": -64.1, "Co_pv and Au at 400 eV": -47.1, "Co_sv_GW and Au_sv_GW at 900 eV": 14.7}}, {"distance_Å": 1.2, "all_electrons_eV": 62.05, "VASP_eV": {"Co and Au at 400 eV": 25.23, "Co_pv and Au at 400 eV": 33.64, "Co_sv_GW and Au_sv_GW at 900 eV": 69.91}, "error_in_%": {"Co and Au at 400 eV": -59.3, "Co_pv and Au at 400 eV": -45.8, "Co_sv_GW and Au_sv_GW at 900 eV": 12.7}}, {"distance_Å": 1.3, "all_electrons_eV": 38.53, "VASP_eV": {"Co and Au at 400 eV": 18.72, "Co_pv and Au at 400 eV": 23.21, "Co_sv_GW and Au_sv_GW at 900 eV": 42.34}, "error_in_%": {"Co and Au at 400 eV": -51.4, "Co_pv and Au at 400 eV": -39.8, "Co_sv_GW and Au_sv_GW at 900 eV": 9.9}}, {"distance_Å": 1.4, "all_electrons_eV": 23.45, "VASP_eV": {"Co and Au at 400 eV": 13.71, "Co_pv and Au at 400 eV": 16.4, "Co_sv_GW and Au_sv_GW at 900 eV": 25.11}, "error_in_%": {"Co and Au at 400 eV": -41.5, "Co_pv and Au at 400 eV": -30.1, "Co_sv_GW and Au_sv_GW at 900 eV": 7.1}}, {"distance_Å": 1.5, "all_electrons_eV": 13.74, "VASP_eV": {"Co and Au at 400 eV": 9.41, "Co_pv and Au at 400 eV": 11.18, "Co_sv_GW and Au_sv_GW at 900 eV": 14.46}, "error_in_%": {"Co and Au at 400 eV": -31.5, "Co_pv and Au at 400 eV": -18.7, "Co_sv_GW and Au_sv_GW at 900 eV": 5.2}}, {"distance_Å": 1.6, "all_electrons_eV": 7.438, "VASP_eV": {"Co and Au at 400 eV": 5.743, "Co_pv and Au at 400 eV": 6.905, "Co_sv_GW and Au_sv_GW at 900 eV": 7.769}, "error_in_%": {"Co and Au at 400 eV": -22.8, "Co_pv and Au at 400 eV": -7.2, "Co_sv_GW and Au_sv_GW at 900 eV": 4.5}}, {"distance_Å": 1.8, "all_electrons_eV": 0.713, "VASP_eV": {"Co and Au at 400 eV": 0.586, "Co_pv and Au at 400 eV": 0.938, "Co_sv_GW and Au_sv_GW at 900 eV": 0.805}}, {"distance_Å": 2.0, "all_electrons_eV": -1.921, "VASP_eV": {"Co and Au at 400 eV": -1.893, "Co_pv and Au at 400 eV": -1.843, "Co_sv_GW and Au_sv_GW at 900 eV": -1.879}}, {"distance_Å": 2.2, "all_electrons_eV": -2.732, "VASP_eV": {"Co and Au at 400 eV": -2.699, "Co_pv and Au at 400 eV": -2.697, "Co_sv_GW and Au_sv_GW at 900 eV": -2.699}}, {"distance_Å": 2.4, "all_electrons_eV": -2.756, "VASP_eV": {"Co and Au at 400 eV": -2.725, "Co_pv and Au at 400 eV": -2.727, "Co_sv_GW and Au_sv_GW at 900 eV": -2.726}}]}, "notes_on_the_results": {"doubts": ["At 1.5, 1.6, 1.8, 2 Å a coupled-cluster amplitude is over 0.25, so one determinant describes the pair poorly, and MP2 and CCSD(T) are less sure there."]}, "run_times": ["a free atom's levels in PySCF, in r²SCAN and then Hartree–Fock, to choose its frozen core, 2 runs (1 atoms): 7 to 28 s each on 16 vCPUs (AMD EPYC).", "all-electron runs of a free atom in PySCF: a search of its configurations in r²SCAN, and then LDA, PBE0, ωB97M-V, Hartree–Fock, MP2 and CCSD(T), 2 runs (1 atoms): 96 to 216 s each on 16 vCPUs (AMD EPYC, Intel Xeon).", "all-electron runs of the pair at each distance in PySCF: a search of its configurations in r²SCAN, and then LDA, PBE0, ωB97M-V, Hartree–Fock, MP2 and CCSD(T) (2 atoms): 8,588 s on 32 vCPUs (AMD EPYC).", "a search of the pair's configurations, in all-electron Hartree–Fock in PySCF (2 atoms): 4,992 s on 32 vCPUs (AMD EPYC).", "all-electron runs of a free atom in PySCF, from each high-spin filling of its s and d orbitals: r²SCAN, LDA, PBE0, ωB97M-V, Hartree–Fock, MP2 and CCSD(T), 2 runs (1 atoms): 109 to 125 s each on 16 vCPUs (AMD EPYC).", "all-electron r²SCAN single points without spin in PySCF, of the pair and its atoms (2 atoms): 345 s on 16 vCPUs (AMD EPYC)."]}